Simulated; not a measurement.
{"formula": "CdZnSe2", "space_group": "R3m", "property": "point defect", "of": {"defect": "Se vacancy", "site": ["Se", "3a", 0, 0, 0.6161]}, "method": {"name": "DD-RSH-CAM supercell at one k-point, with the atoms held where r²SCAN+rVV10 left them after a search in PBEsol, and corrected for its size", "program": "VASP 6.6.1, with our DFT code for the band gap and the permittivities, and pydefect 0.10.1 for the correction", "known_error": "Seven anion vacancies' levels were 0.2 eV from measured ones on average."}, "notes": ["Charges from +2 to −2 were calculated, in a supercell of 48 atoms whose images lie 11.0 Å apart. There, at one mean-value k-point, away from Γ, VASP relaxed 15 defect structures with PBEsol, and then, with r²SCAN+rVV10, the best at each charge that the defect held. A relaxation stops, often at its first step in the second functional, once it is predicted to gain under 4 meV more in the first or 8 meV in the second, and that gain is counted. One that runs out of steps may have up to 50 meV left. The size correction (after Kumagai and Oba) uses a static permittivity of 9.6 to 10.0 by axis. Of two sites it is on the one that is lowest at a charge of +2, by 0.12 eV in PBEsol. Its other charges were started only there, and on another site its levels may differ.", "VASP then ran DD-RSH-CAM on four of the defect's structures and on the perfect cell, with the atoms held. Those are the states that were stable in r²SCAN or might become so, and the hybrid hasn't tested any other charge. The valence-band top is the perfect cell's highest level, moved by r²SCAN's step from its k-point to the true top, and the gap of 2.3 eV is DD-RSH-CAM's by our DFT code. DD-RSH-CAM's share of exact exchange falls from 100% at short range to 15% at long range, which is the inverse of the crystal's electronic permittivity, and is half way between at 0.4 Å.", "The remaining notes are on the crystal's structure and ground state.", "The gap in r²SCAN+rVV10 is typically 20 to 30% too narrow, by our tests."], "values": {"host_band_gap_eV": 2.26, "stable_charges": [2, 0], "transition_levels": [{"charges": "+2/0", "above_valence_band_eV": 0.94, "below_conduction_band_eV": 1.32}]}, "structure": {"cell": {"a": 4.135, "c": 20.51}, "sites": [["Cd", "3a", 0, 0, 0], ["Zn", "3a", 0, 0, 0.4974], ["Se", "3a", 0, 0, 0.1282], ["Se", "3a", 0, 0, 0.6161]], "relaxed_in": "r²SCAN+rVV10", "starting_structure": "a calculated one from the Materials Project"}, "ground_state": {"method": "r²SCAN+rVV10", "program": "our DFT code", "energy_above_hull_meV_per_atom": 27, "magnetic_order": "none"}, "notes_on_the_results": {"notes": ["As the Fermi level rises through the gap, the defect's charge goes from +2 to 0. (+2/0) lies 0.94 eV above the valence-band top and 1.32 eV below the conduction-band bottom. It takes more than one electron at once (negative U), and there the charge +1 lies 0.45 eV higher. No negative state was found to be stable in the gap.", "Counting from the valence-band top, the study from r²SCAN+rVV10's energies, in HSE06's gap of 1.7 eV, has (+2/0) at 0.44 eV. That puts (+2/0) 1.29 eV below HSE06's conduction-band bottom.", "At a charge of +2, its nearest Zn (at first 2.43 Å away) moves about 0.6 Å outwards, and its 3 nearest Cd (at first 2.60 Å away) move about 0.45 Å outwards. At a charge of 0, its nearest Zn (at first 2.43 Å away) moves about 0.55 Å outwards, and its 3 nearest Cd (at first 2.60 Å away) move about 0.65 Å inwards.", "The remaining notes are on the crystal's structure and ground state.", "Another structure of this formula, one built by analogy in space group I-42d, lies 23 meV per atom below the crystal."]}, "run_times": {"this_property": ["Our DFT code, r²SCAN DFPT permittivity and Born charges with their ground state (4 atoms, 256 k-points, 864-point k-mesh for the density and further k-points of its own for the field's response): 67 s on 4 vCPUs (AMD EPYC).", "Our DFT code, RPA@r²SCAN dielectric matrix at one q-point with its ground state (4 atoms, 4 k-points, 909 empty bands, 150 eV screening cutoff): 6 s on 16 vCPUs (Intel Xeon).", "Our DFT code, DD-RSH-CAM single point (4 atoms, 196 k-points): 42 s on 16 vCPUs (Intel Xeon).", "Our DFT code, r²SCAN single point, 2 runs (4 atoms): 5 s (108 k-points) and 7 s (392 k-points) on 4 vCPUs (AMD EPYC).", "Our DFT code, r²SCAN single point with band energies, 2 runs (4 atoms, 108 k-points): 4 s (bands at 3 k-points) and 7 s (bands at 68 k-points) on 4 vCPUs (AMD EPYC).", "Our DFT code, HSE06 single point (4 atoms, 196 k-points): 29 s on 16 vCPUs (Intel Xeon).", "Our DFT code, r²SCAN single point with band energies (4 atoms, 196 k-points, bands at 4 k-points): 8 s on 4 vCPUs (Intel Xeon).", "Our DFT code, r²SCAN DFPT Γ-point phonons, permittivity and Born charges with their ground state (4 atoms, 256 k-points, 864-point k-mesh for the density and further k-points of its own for the field's response): 17 s on 16 vCPUs (AMD EPYC).", "pydefect, finite-size charge corrections, 18 runs: 2 to 4 s each on 4 vCPUs, summing to 44 s.", "Its runs, timed or not, include those on the perfect crystal, and the semilocal search for the defect's structures."]}}